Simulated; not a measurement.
{"fragment": "AlO", "formula": "AlO", "face": "W(110)", "about": "Part of a network of reactions for the thermal atomic layer deposition of W on itself. The slab was cut from the crystal at rev-vdW-DF2's lattice (a = 3.172 Å), and is 6.7 Å thick, with its lowest 50% of atoms held. In rev-vdW-DF2's tests of this slab with Cl, CO and an adatom, a finer k-mesh than the energies' moved an energy of adsorption by up to 0.04 eV (2.1%), a wider cell (where the site was the same) by 0.010 eV (0.5%), and more held layers by 0.02 eV (0.8%), where the percentages are of those energies' mean size.", "method": "Plane-wave PAW DFT. rev-vdW-DF2 made the structures and vibrations, from starts that learned potentials proposed, and r²SCAN+rVV10, optB88-vdW and RPBE are single points on those structures. optB88-vdW is close kin to rev-vdW-DF2, so their agreement shows little, and RPBE has no dispersion, so it binds large fragments too weakly. A star marks what is adsorbed. Each fragment is alone in its cell on a clean face, where a film that grows is crowded and rough. Energies are electronic, with no zero-point energy unless they say so. The slab is W64, with its lowest 32 atoms held, in a cell of 1.14 nm² by 22.5 Å, with a dipole correction. Its k-mesh is 3×3 for structures and 3×3 for energies, which are extrapolated from a Gaussian smearing of 0.2 eV. Each energy had a search for lower electronic states. rev-vdW-DF2's also tested for a magnet, and the other methods have spin only where it found one. Free molecules and solids were relaxed in rev-vdW-DF2 too, in cells and meshes of their own, and each method has one cutoff for them and the slab. Atoms count as bonded within 1.22 times the sum of their covalent radii plus 0.1 Å, and hollows of different stacking aren't told apart. Wavenumbers are with the slab held still, so by the reduced mass the stretch of a bond to one of its atoms is too low, by up to about half where that atom is much the lighter.", "search": "The learned potential PET-MAD relaxed 40 starts, which were made by docking it at random sites. It then tried 16 changes to the lowest. Another learned potential relaxed 48 more starts. DFT relaxed 4 of the proposed structures.", "known_errors": ["Against 9 binding energies of H, O and small molecules on Ru, Rh and Ir, derived from measurements, the mean absolute error was 0.33 eV (29% of the mean size) in rev-vdW-DF2, 0.49 (43%) in r²SCAN+rVV10, 0.33 (29%) in optB88-vdW and 0.29 (25%) in RPBE. In rev-vdW-DF2, all of them were too strong. RPBE's error is mostly that of NH₃ and two alkanes, which it binds too weakly or not at all. In rev-vdW-DF2, 7 differences between them of over 0.2 eV (0.61 on average) were 25% off, and 100% had the right sign. So rev-vdW-DF2 missed our pass mark (0.2 eV and 25%, with differences under 50% off and 85% right in sign). Trends between faces are barely tested. No measured case had a halogen, a precursor or a large ligand, or was on Mo or a compound.", "In all 26 whole reactions that were checked against tabulated enthalpies (of metal halides, carbonyls and RuO₄), all four methods put the way from the gaseous precursor to the film too far uphill, by a mean 1.6 to 1.9 eV a molecule (47% to 57% of the mean size). Their spread doesn't show this error, and how it's shared among the steps is unknown.", "A random 75 early fragments were searched again, about three times as hard and from another seed. In rev-vdW-DF2 that found a state over 0.1 eV lower (3% of a mean formation energy) in 6 of them, by at most 0.8 eV. The larger ones among them had had about 50 to 65 starts on PET-MAD, where later ones have 112."], "formation_energy_eV": {"reaction": "Al(solid) + H2O(g) → AlO* + H2(g)", "rev-vdW-DF2": -2.07, "r²SCAN+rVV10": -2.13, "optB88-vdW": -2.19, "RPBE": -1.42, "range": "0.77 eV, 39% of their mean size (0.12 eV without RPBE)", "signs": "agree"}, "in_rev-vdW-DF2": {"bonded": "Al to 4 W; O to 3 W", "bonds_to_the_slab_Å": {"Al1–W(s)": [2.66, 2.68, 2.89, 3.16], "O2–W(s)": [2.11, 2.17, 2.28]}, "own_bonds_Å": {"Al1–O2": 1.97}, "bader_charge_e": -0.44, "bader_charges_e": {"Al1": 0.9, "O2": -1.34}, "work_function_eV": {"clean": 5.02, "with_it": 4.77}, "d_band_centre_of_the_bonded_atoms_when_clean_eV": 0.0, "largest_move_of_a_slab_atom_Å": 0.13, "wavenumbers_cm-1": "129 180 238 295 305 455", "poses_and_their_eV_above_it_on_the_structures_mesh": [["Al to 4 W; O to 3 W", 0.0], ["Al to 3 W; O to 3 W", 0.03], ["Al to 4 W; O to 1 W", 0.32], ["Al to 4 W; O to 1 W", 0.47]], "structure_Å": "Al1 0.00 0.00 2.07; O2 1.79 0.46 1.39; W(s) -2.01 1.37 0.06; W(s) -1.12 -1.25 0.02; W(s) 0.67 1.48 -0.06; W(s) 1.64 -1.24 0.05; W(s) 3.43 1.33 0.08"}, "run_times": ["a search for a fragment's poses with the learned potential PET-MAD (66 atoms): 64 s on 16 vCPUs (Intel Xeon).", "relaxations with a learned potential, and not DFT (66 atoms): 5 s on one shared H100.", "rev-vdW-DF2 relaxation of a slab, 5 runs (64 to 66 atoms): 66 to 324 s each on 16 vCPUs (AMD EPYC, Intel Xeon).", "rev-vdW-DF2 single point on a slab, with a search for lower electronic states, 4 runs (64 to 66 atoms): 35 to 357 s each on 16 vCPUs (AMD EPYC, Intel Xeon).", "r²SCAN+rVV10 single point on a slab, with a search for lower electronic states, 2 runs (64 to 66 atoms): 196 to 291 s each on 16 vCPUs (Intel Xeon).", "optB88-vdW single point on a slab, with a search for lower electronic states, 2 runs (64 to 66 atoms): 56 to 75 s each on 16 vCPUs (AMD EPYC).", "RPBE single point on a slab, with a search for lower electronic states, 2 runs (64 to 66 atoms): 36 to 107 s each on 16 vCPUs (AMD EPYC, Intel Xeon).", "rev-vdW-DF2 force constants of an adsorbate by finite differences in the DFT code (66 atoms): 428 s on 16 vCPUs (AMD EPYC)."]}